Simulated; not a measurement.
{"series": "on amorphous HfO₂ with 6.7 OH per nm²: TaL₅ binds at O–H and loses L as HL", "what_changes": "the ligand L", "about": "These values are gathered from the members' own records, and the series may have further members that aren't given here. A pair of members is compared in the methods that have both. The methods disagree on it if two put it in opposite orders, each by more than any stated margin, and it's otherwise too close to tell if one is within that margin. Signs are counted likewise. A percentage is null where the mean size is within the margin. Agreement between methods doesn't show that they're right.", "quantities": [{"quantity": "the adsorption energy, in eV", "methods_and_checks": ["Plane-wave PAW DFT on slabs in the DFT code, with no zero-point terms. A learned potential proposed the structures, r²SCAN+rVV10 converged them, and any other method is a single point on those. This sort of step missed our check against measurements. Against 4 measured apparent activation energies, of silanes with silica's OH and of water with Al–CH₃, with zero-point terms added, r²SCAN+rVV10 was off by 0.27 eV on average (31% of their mean size), and too low in 2. On the same structures the error was 0.26 eV (30%) in HSE06-D3(BJ), 0.28 eV (33%) in rev-vdW-DF2, 0.48 eV (56%) in RPBE. Of 5 differences over 0.3 eV between those cases, r²SCAN+rVV10 had the right sign in 3, and was off by 0.45 eV (55%) on average. One reference was measured in supercritical CO₂, and one is our slope through two measured rates. No barrier of a metal precursor, or on a nitride, was checked. As a rough test of energies, one molecule's ligand exchanges in r²SCAN+rVV10 released this share of a whole cycle's measured heat, which includes the film's condensation: 72% for Al₂O₃. RPBE has no dispersion term, so can put a state that dispersion binds, as it does a large adsorbed molecule, far too high. The methods' agreement is therefore also counted without it."], "members": [{"member": "Cl", "note": "Its own record lists a doubt. In its adsorbed state a bond of the surface's own has already changed. Its path starts with one bond already parted, for which no saddle was located. It lies at whichever site of one amorphous patch its own search chose, so a difference from another member can be that of their sites.", "r²SCAN+rVV10": -2.39, "HSE06-D3(BJ)": -2.63, "rev-vdW-DF2": -1.97, "RPBE": -0.4, "ωB97M-V": -2.44}, {"member": "NMe₂", "note": "Its own record lists a doubt. Its largest rise ends at a product far above its lowest. It lies at whichever site of one amorphous patch its own search chose, so a difference from another member can be that of their sites.", "HSE06-D3(BJ)": -1.42, "rev-vdW-DF2": -1.08, "RPBE": 0.56}]}, {"quantity": "the reaction energy, in eV", "methods_and_checks": ["Plane-wave PAW DFT on slabs in the DFT code, with no zero-point terms. A learned potential proposed the structures, r²SCAN+rVV10 converged them, and any other method is a single point on those. This sort of step missed our check against measurements. Against 4 measured apparent activation energies, of silanes with silica's OH and of water with Al–CH₃, with zero-point terms added, r²SCAN+rVV10 was off by 0.27 eV on average (31% of their mean size), and too low in 2. On the same structures the error was 0.26 eV (30%) in HSE06-D3(BJ), 0.28 eV (33%) in rev-vdW-DF2, 0.48 eV (56%) in RPBE. Of 5 differences over 0.3 eV between those cases, r²SCAN+rVV10 had the right sign in 3, and was off by 0.45 eV (55%) on average. One reference was measured in supercritical CO₂, and one is our slope through two measured rates. No barrier of a metal precursor, or on a nitride, was checked. As a rough test of energies, one molecule's ligand exchanges in r²SCAN+rVV10 released this share of a whole cycle's measured heat, which includes the film's condensation: 72% for Al₂O₃. RPBE has no dispersion term, so can put a state that dispersion binds, as it does a large adsorbed molecule, far too high. The methods' agreement is therefore also counted without it."], "members": [{"member": "Cl", "note": "Its own record lists a doubt. In RPBE another of its products lies lower. It lies at whichever site of one amorphous patch its own search chose, so a difference from another member can be that of their sites.", "r²SCAN+rVV10": -2.2, "HSE06-D3(BJ)": -2.42, "rev-vdW-DF2": -1.85, "RPBE": -0.75, "ωB97M-V": -2.4}, {"member": "NMe₂", "note": "Its own record lists a doubt. Its largest rise ends at a product far above its lowest. It lies at whichever site of one amorphous patch its own search chose, so a difference from another member can be that of their sites.", "r²SCAN+rVV10": -2.14, "HSE06-D3(BJ)": -2.24, "rev-vdW-DF2": -1.79, "RPBE": -0.32, "ωB97M-V": -2.26}], "agreement": {"margin": 0.03, "all methods but RPBE": {"on_each_member's_sign": {"agree": 2, "disagree": 0}, "on_each_pair's_order": {"agree": 1, "disagree": 0}}, "all methods": {"on_each_member's_sign": {"agree": 2, "disagree": 0}, "on_each_pair's_order": {"agree": 1, "disagree": 0}}, "HSE06-D3(BJ) against r²SCAN+rVV10": {"on_each_member's_sign": {"agree": 2, "disagree": 0}, "on_each_pair's_order": {"agree": 1, "disagree": 0}, "mean_difference": -0.16, "mean_absolute_difference_as_percent_of_the_mean_size": 7.4, "mean_absolute_difference_in_changes_between_members_as_percent_of_their_mean_size": 200.0}, "rev-vdW-DF2 against r²SCAN+rVV10": {"on_each_member's_sign": {"agree": 2, "disagree": 0}, "on_each_pair's_order": {"agree": 1, "disagree": 0}, "mean_difference": 0.35, "mean_absolute_difference_as_percent_of_the_mean_size": 16.1, "mean_absolute_difference_in_changes_between_members_as_percent_of_their_mean_size": 0.0}, "ωB97M-V against r²SCAN+rVV10": {"on_each_member's_sign": {"agree": 2, "disagree": 0}, "on_each_pair's_order": {"agree": 1, "disagree": 0}, "mean_difference": -0.16, "mean_absolute_difference_as_percent_of_the_mean_size": 7.4, "mean_absolute_difference_in_changes_between_members_as_percent_of_their_mean_size": 133.3}, "RPBE against r²SCAN+rVV10": {"on_each_member's_sign": {"agree": 2, "disagree": 0}, "on_each_pair's_order": {"agree": 1, "disagree": 0}, "mean_difference": 1.64, "mean_absolute_difference_as_percent_of_the_mean_size": 75.3, "mean_absolute_difference_in_changes_between_members_as_percent_of_their_mean_size": 616.7}}}]}